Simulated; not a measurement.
{"formula": "TiAl0.75Ga0.25", "space_group": "P4/mmm", "property": "random alloy", "of": {"alloy": "TiAl1-xGax", "x": 0.25}, "method": {"name": "r²SCAN on a special quasirandom cell of 64 atoms, at 0 K and without the entropy of mixing", "program": "The DFT code, and icet 4.0 for the arrangement", "known_error": "We have no test on such alloys, and in our tests on eight alloys of two metals, the mixing energy missed the measured or fitted one by 17 meV per atom on average, and by 48 in Cu–Au."}, "notes": ["The cell's spins were started in the antiferromagnetic order that was found for TiAl. No other start was tried, so a lower state may exist, and a real alloy's spins may be disordered. The mixing energy is taken from each end member's own lowest state, which for TiGa has no moments.", "In our tests on metals, r²SCAN made strong magnets' moments 14% too large on average, and gave moments to many that have no magnetic order, which can also shift a mixing energy.", "The distances are means over each shared site's 12 nearest atoms.", "The formation energy is relative to ω-Ti (lower in r²SCAN than its usual form), fcc Al and α-Ga."], "values": {"mixing_energy_meV_per_atom": -0.4, "interaction_parameter_eV_per_shared_site": -0.004, "formation_energy_eV_per_atom": -0.466, "net_spin_moment_μB_per_atom": 0.0, "mean_sizes_of_spin_moments_in_atomic_spheres_μB": {"Ti": 0.22}, "density_g_per_cm3": 4.46, "volume_Å3_per_atom": 15.91, "volume_above_vegards_law_percent": -0.1, "mean_nearest_neighbour_distances_Å": {"Ti–Al": 2.84, "Ti–Ga": 2.82, "Al–Al": 2.8, "Al–Ga": 2.81, "Ga–Ga": 2.86}}, "structure": {"cell": {"a": 2.805, "c": 4.045}, "sites": [["Ti", "1a", 0, 0, 0], [{"Al": 0.75, "Ga": 0.25}, "1d", 0.5, 0.5, 0.5]], "relaxed_in": "r²SCAN", "starting_structure": "one between the relaxed TiAl and TiGa, both begun in the structure of TiAl, which is a calculated one from the Materials Project"}, "ground_state": {"method": "r²SCAN", "program": "dft", "energy_above_hull_meV_per_atom": 6}, "notes_on_the_results": {"notes": ["Among measured and predicted phases the hull is of TiAl (P4/mmm), Ti5Ga3 (I4/mcm) and TiAl2 (I4_1/amd), and lies 6 meV per atom below the end members in this structure, from which the mixing energy is taken.", "The mixing energy takes the end members on the cell's own k-points, and would be −0.6 meV per atom with them on their usual meshes. In our tests on small cells of metals, the k-points left errors of up to 4 meV per atom in the mixing energy.", "Of its spins, 9 of the 17 on Ti ended reversed.", "The structure is the supercell's average, in TiAl's symmetry, and the atoms lie up to 0.04 Å from its sites. A learned potential took the relaxation's first steps, and DFT finished it.", "Another structure of this formula, one built by analogy with a form of Ti₄Zn₃Ga, in space group Pmmm, is level with the crystal, and has nearly the same volume."]}, "run_times": {"this_property": ["r²SCAN single point, 12 runs: from 3 s (2 atoms, 256 k-points, spin-polarised) to 17 s (4 atoms, 864 k-points, spin-polarised, light settings) on 4 vCPUs (Intel Xeon), summing to 1.7 min.", "r²SCAN relaxation, 6 runs (2 atoms): from 9 s (6,358 k-points, 4 steps) to 34 s (2,700 k-points, spin-polarised, 4 steps) on 4 vCPUs (Intel Xeon), summing to 2.1 min.", "r²SCAN relaxation (4 atoms, 3,200 k-points, spin-polarised, 5 steps): 13 s on 16 vCPUs (Intel Xeon).", "r²SCAN single point with band energies (4 atoms, 3,200 k-points, bands at 278 k-points, spin-polarised): 7 s on 16 vCPUs (Intel Xeon).", "The learned potential PET-MAD, first guess at the structure, which DFT may not use (2 atoms): 12 s on 4 vCPUs (AMD EPYC).", "r²SCAN single point, 12 runs: from 7 s (2 atoms, 1,694 k-points, light settings) to 18 s (4 atoms, 2,000 k-points, spin-polarised) on 4 vCPUs (Intel Xeon), summing to 2.0 min.", "r²SCAN single point (64 atoms, 5×5×5 k-mesh, spin-polarised): 33 min on 16 vCPUs (Intel Xeon).", "r²SCAN relaxation, 3 runs (2 atoms): from 25 s (2,916 k-points, spin-polarised, 4 steps) to 32 s (6,760 k-points, 5 steps) on 4 vCPUs (Intel Xeon), summing to 86 s.", "r²SCAN relaxation (64 atoms, 48 k-points, spin-polarised, 4 steps): 38 min on 16 vCPUs (Intel Xeon).", "r²SCAN single point with band energies (2 atoms, 1,372 k-points, bands at 558 k-points): 8 s on 4 vCPUs (Intel Xeon).", "The learned potential PET-OMat, relaxations of the shaken end members, with the choice of their supercell (64 atoms): 29 s on 4 vCPUs (AMD EPYC).", "icet and the learned potential PET-OMat, search for a special quasirandom structure, and its relaxation to start DFT from (64 atoms): 25 s on 4 vCPUs (AMD EPYC).", "Together these used 20 vCPU-hours.", "Its runs, timed or not, include those on its pure end members."]}}